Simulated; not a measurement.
{"formula": "Sr2CuPoO6", "space_group": "I4/m", "property": "relaxed structure and formation energy", "method": {"name": "r²SCAN", "program": "our DFT code", "known_error": "On oxides and halides in our tests, it missed measured formation enthalpies by 0.07 eV per atom and volumes by 1% on average."}, "notes": ["A learned potential took the relaxation's first steps, and DFT finished it. No distortion of lower symmetry was looked for, except any that an order of spins or orbitals brings, so the crystal may be unstable against one.", "The values with spin–orbit coupling rest on a further run, with no atom moved and the spins started along c. All the others leave it out. In our tests on six compounds, our DFT code and VASP differed by 0.01 eV per atom on average in the coupling's effect on the formation energy.", "The hull is built from a list of measured and predicted phases of these elements, in the same method. Most of those were relaxed by a learned potential and then loosely by DFT, which in a few left the potential's cell as it was.", "In our tests the cohesive energies of 22 transition metals missed by 0.4 eV per atom on average, and a compound carries its elements' errors in proportion.", "Without spin–orbit coupling, which lowers free atoms of Tl, Pb, Bi and Po, the cohesive energy is too high.", "The density takes Po's mass number as 209.", "A label such as O1 counts that element's sites, in the structure's order.", "Our list of phases has no other structure of this formula, so none was compared.", "Nearly all the compounds of Po from which the hull is built are copies of like elements' compounds, so a missing competing phase is likelier than usual.", "Polonium has no stable isotope, so this crystal is radioactive.", "Without spin–orbit coupling, the gap in r²SCAN of a compound of Pb, Bi or Po can be far wider than the real one, as it is in PbTe and Bi₂Te₃.", "r²SCAN can choose the wrong magnetic order, or give one to a crystal that really has none."], "caution": "Some of these results are doubtful; see the notes after them.", "structure": {"cell": {"a": 5.56, "c": 8.564}, "sites": [["Sr", "4d", 0, 0.5, 0.25], ["Cu", "2a", 0, 0, 0], ["Po", "2b", 0, 0, 0.5], ["O", "4e", 0, 0, 0.2614], ["O", "8h", 0.1861, 0.3, 0]], "relaxed_in": "r²SCAN", "before_relaxation": {"source": "a guess, made by putting other elements into another crystal's structure, with its cell estimated from like compounds, by learned potentials and a fit to DFT's volumes", "space_group": "I4/m", "cell": {"a": 5.506, "c": 8.747}, "sites": [["Sr", "4d", 0, 0.5, 0.25], ["Cu", "2a", 0, 0, 0], ["Po", "2b", 0, 0, 0.5], ["O", "4e", 0, 0, 0.2655], ["O", "8h", 0.181, 0.2994, 0]]}}, "values": {"formation_energy_eV_per_atom": -1.806, "energy_above_hull_meV_per_atom": 36, "cohesive_energy_eV_per_atom": 4.48, "band_gap_eV": 0.08, "gap_is_direct": false, "least_direct_gap_eV": 0.3, "density_g_per_cm3": 6.82, "volume_Å3_per_atom": 13.24, "magnetic_order": "ferromagnetic", "kind_of_order_is_decided_in_this_method": true, "net_moment_μB_per_formula_unit": 1.0, "formation_energy_with_spin_orbit_eV_per_atom": -1.735, "band_gap_with_spin_orbit_eV": 0.09, "dimensions_of_bonding": 3, "is_polar": false, "nearest_neighbours_Å": {"Cu–O": 1.96, "Po–O": 2.04, "Sr–O": 2.63}, "neighbours": {"Sr": "12 O (4 at 2.63, 4 at 2.78 and 4 at 3.23 Å) [distorted SrO₁₂ cuboctahedron]", "Cu": "6 O (4 at 1.96 and 2 at 2.24 Å) [CuO₆ octahedron, uneven bonds]", "Po": "6 O (2 at 2.04 and 4 at 2.07 Å) [PoO₆ octahedron]", "O1": "1 Po at 2.04 Å, 1 Cu at 2.24 Å (Po–O–Cu 180°) and 4 Sr at 2.78 Å", "O2": "1 Cu at 1.96 Å, 1 Po at 2.07 Å (Cu–O–Po 154°) and 4 Sr (2 at 2.63 and 2 at 3.23 Å)"}, "shortest_distances_of_other_pairs_Å": {"Sr–Cu": 3.51, "Sr–Po": 3.51, "Sr–Sr": 3.93, "Cu–Po": 3.93}, "lowest_mixture_of_other_formulas": [{"formula": "Sr3PoO6", "space_group": "P2_1/c", "share_of_atoms": 0.5, "formation_energy_eV_per_atom": -2.33, "structure_is_by_analogy": true}, {"formula": "SrCu2O4", "space_group": "I4_1/a", "share_of_atoms": 0.35, "formation_energy_eV_per_atom": -1.467, "structure_is_by_analogy": true}, {"formula": "PoO2", "space_group": "Pbca", "share_of_atoms": 0.15, "formation_energy_eV_per_atom": -1.09, "structure_is_by_analogy": true}], "energy_above_that_mixture_meV_per_atom": 36}, "notes_on_the_results": {"notes": ["Through its 12 O, Sr shares faces with 6 Sr, 4 Cu and 4 Po, and corners with 12 Sr. Through its 6 O, Cu shares faces with 8 Sr, and corners with 6 Po. Through its 6 O, Po shares faces with 8 Sr, and corners with 6 Cu.", "The formation energy is relative to fcc Sr (ferromagnetic in r²SCAN, unlike the real metal; the moments lower that metal by about 8 meV per Sr atom), fcc Cu, simple cubic Po and O₂ molecules.", "The PoO₂ in the mixture lies 73 meV per atom below a measured form, which is in space group Fm-3m (COD 1534201).", "The relaxed crystal is itself among the listed phases, one built by analogy with a form of Sr₂CuTeO₆.", "The gap depends on the magnetic order: on the k-points of the final runs in r²SCAN, an order with opposed spins at +4.2 meV per Cu has a gap of about 0.4 eV, where the given order has none.", "The Cu ions lie on a symmetry axis and, by a rough count from the net moment, may have their d level partly filled, and no run started from a Jahn–Teller distortion that alternates from ion to ion. So r²SCAN could have missed a gap that needs such a distortion, or an order of the orbitals or charges.", "The band gap is indirect, from a point near k = (0.02, 0, 0.21) to the zone-boundary point k = (0.5, 0.5, 0.5). Both edges of the gap belong to the minority spin. The least direct gap within one spin lies at Γ. Here k is in the reciprocal axes of the conventional cell.", "Spin–orbit coupling changes the gap by at most a third, and on average narrows the direct gaps by under a third of the least one, so the bands are taken not to be inverted by it."]}, "run_times": {"relaxation_and_ground_state": ["The learned potential PET-MAD, first guess at the structure, which DFT may not use (10 atoms): 10 s on 4 vCPUs (AMD EPYC).", "Our DFT code, r²SCAN single point, 5 runs: from 11 s (10 atoms, 128 k-points, light settings) to 48 s (20 atoms, 64 k-points, spin-polarised, light settings) on 4 vCPUs (Intel Xeon), summing to 2.5 min.", "Our DFT code, r²SCAN single point, 8 runs (spin-polarised): from 12 s (20 atoms, 64 k-points, light settings) to 19 min (40 atoms, 256 k-points) on 16 vCPUs, summing to 26 min.", "Our DFT code, r²SCAN relaxation, 3 runs (spin-polarised): from 1.7 min (10 atoms, 300 k-points, 9 steps) to 13 min (40 atoms, 45 k-points, 9 steps) on 16 vCPUs (Intel Xeon), summing to 17 min.", "Our DFT code, r²SCAN single point with band energies, 3 runs (10 atoms, 1,024 k-points, spin-polarised): from 42 s (bands at 15 k-points) to 66 s (bands at 243 k-points) on 16 vCPUs (Intel Xeon), summing to 2.7 min.", "Our DFT code, r²SCAN single point with band energies (10 atoms, 6×6×6 k-mesh, bands at 18 k-points, spin-polarised): 56 s on 4 vCPUs (Intel Xeon).", "Our DFT code, r²SCAN+SOC single point with band energies, 2 runs (10 atoms, 6×6×6 k-mesh): 64 s (bands at 18 k-points) and 4.4 min (with a search for the band edges over many further k-points) on 16 vCPUs (Intel Xeon).", "Together these used 14 vCPU-hours."]}}